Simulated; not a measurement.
{"formula": "SrAg2PbCl6", "space_group": "R-3", "property": "electric field gradients and quadrupole couplings", "method": {"name": "r²SCAN+rVV10", "program": "dft", "known_error": "In our tests on 74 crystals, 83 quadrupole couplings of various elements lay typically 10% from the measured ones, and within 25% four times in five, though small ones can be far off."}, "notes": ["The gradients are for atoms at rest. Vzz is the tensor's principal value of largest size. A coupling is the size of eQVzz/h, for the isotope's tabulated quadrupole moment Q (Stone, IAEA, INDC(NDS)-0833, 2021).", "Spin–orbit coupling is left out, which can move the gradients at and beside Pb. In our tests it moved some heavy elements' by next to nothing, and Bi's in Bi₂Se₃ by over half.", "We haven't compared a gradient at Pb with measurement, so the known error doesn't cover it.", "The remaining notes are on the crystal's structure and ground state.", "r²SCAN+rVV10 puts Cu's and Ag's filled d levels too high, so such a compound's gap is typically 1 to 2 eV too narrow, and can close.", "With spin–orbit coupling a gap in r²SCAN+rVV10 is usually too narrow, so it needn't be nearer the real one than the gap without."], "structure": {"cell": {"a": 6.968, "c": 20.257}, "sites": [["Ag", "6c", 0, 0, 0.3234], ["Sr", "3a", 0, 0, 0], ["Pb", "3b", 0, 0, 0.5], ["Cl", "18f", 0.0064, 0.3499, 0.0774]], "relaxed_in": "r²SCAN+rVV10", "starting_structure": "a calculated one from the Alexandria database"}, "values": {"sites": {"Ag": {"Vzz_1e21_V_per_m2": 1.11, "asymmetry": 0.01}, "Sr": {"Vzz_1e21_V_per_m2": 0.99, "asymmetry": 0.0, "isotope": "87Sr", "quadrupole_coupling_size_MHz": 7.3, "highest_NQR_line_MHz": 1.22}, "Pb": {"Vzz_1e21_V_per_m2": -6.11, "asymmetry": 0.0}, "Cl": {"Vzz_1e21_V_per_m2": 5.14, "asymmetry": 0.06, "Vzz_axis": "at 33° to its shortest bond (to Ag)", "isotope": "35Cl", "quadrupole_coupling_size_MHz": 10.2, "highest_NQR_line_MHz": 5.08}}}, "ground_state": {"method": "r²SCAN+rVV10", "program": "dft", "energy_above_hull_meV_per_atom": 73, "magnetic_order": "none"}, "notes_on_the_results": {"notes": ["Among the atoms of Cl, Vzz lies along 3 different directions.", "By Löwdin's projections, Cl's p orbital along the axis of Vzz holds 1.77 electrons, and the two across it 1.88 each on average. These counts move charge from anions to cations, so they compare only between sites with like neighbours, and to about 0.03 electron. In our tests an imbalance of under 0.2 electron followed the gradient poorly.", "The remaining notes are on the crystal's structure and ground state.", "The crystal's relaxation began in space group P1 with 10 atoms in the primitive cell, and ended within 0.03 Å of the higher symmetry of space group R-3."]}, "run_times": {"this_property": ["r²SCAN+rVV10 single point with electric field gradients (10 atoms, 168 k-points): 12 s on 16 vCPUs (AMD EPYC).", "r²SCAN+rVV10 single point (10 atoms, 168 k-points): 20 s on 16 vCPUs (AMD EPYC).", "Together these used 8.5 vCPU-minutes."]}}